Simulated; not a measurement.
{"formula": "LuNiGa", "space_group": "Pnma", "property": "Bader charges", "method": {"name": "r²SCAN, with Bader's analysis of the density", "program": "our DFT code", "known_error": "In our tests on over 100 crystals, our DFT code's and VASP's mean charges of an element differed by 0.01 e in the median, and by about 0.3 e at most, in perchlorates, where our DFT code's match a calculation with all the electrons."}, "notes": ["A Bader charge is not an oxidation state: in a salt it's usually smaller, and in an alloy it also counts how the atoms share the space.", "Our own script averages the atoms' charges, and gives any maximum of the density on a bond between two like atoms of a non-metal or metalloid to those atoms.", "Electrons between the atoms, as in an electride, count as an atom's unless the density has a maximum there."], "structure": {"cell": {"a": 6.665, "b": 4.203, "c": 7.189}, "sites": [["Lu", "4c", 0.0145, 0.25, 0.1974], ["Ni", "4c", 0.2902, 0.25, 0.9063], ["Ga", "4c", 0.1797, 0.25, 0.5785]], "relaxed_in": "r²SCAN", "starting_structure": "a calculated one from the Materials Project"}, "values": {"mean_charges_e": {"Lu": 1.57, "Ni": -1.03, "Ga": -0.54}, "mean_basin_volumes_Å3": {"Lu": 14.7, "Ni": 17.7, "Ga": 18.0}}, "ground_state": {"method": "r²SCAN", "program": "our DFT code", "energy_above_hull_meV_per_atom": 0, "magnetic_order": "none"}, "run_times": {"this_property": ["Our DFT code, r²SCAN single point with Bader charges (12 atoms, 450 k-points): 22 s on 16 vCPUs (AMD EPYC)."]}}